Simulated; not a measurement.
{"formula": "ScPd7Au4", "space_group": "P-1", "property": "electric field gradients and quadrupole couplings", "method": {"name": "r²SCAN", "program": "our DFT code", "known_error": "These runs use's own PAW data, which differ from the ground state's."}, "notes": ["The gradients are for atoms at rest. Vzz is the tensor's principal value of largest size. A coupling is the size of eQVzz/h, for the isotope's tabulated quadrupole moment Q (Stone, IAEA, INDC(NDS)-0833, 2021). A site's number counts its element's sites in the structure's order.", "Spin–orbit coupling is left out, which can move the gradients at and beside Au. In our tests it moved some heavy elements' by next to nothing, and Bi's in Bi₂Se₃ by over half."], "caution": "Some of these results are doubtful; see the notes after them.", "values": {"sites": {"Sc": {"Vzz_1e21_V_per_m2": 0.94, "asymmetry": 0.56, "isotope": "45Sc", "quadrupole_coupling_size_MHz": 4.99, "highest_NQR_line_MHz": 1.04}, "Pd1": {"Vzz_1e21_V_per_m2": 10.4, "asymmetry": 0.11, "isotope": "105Pd", "quadrupole_coupling_size_MHz": 166, "highest_NQR_line_MHz": 49.6}, "Pd2": {"Vzz_1e21_V_per_m2": 4.84, "asymmetry": 0.17, "isotope": "105Pd", "quadrupole_coupling_size_MHz": 77.3, "highest_NQR_line_MHz": 23.0}, "Pd3": {"Vzz_1e21_V_per_m2": 4.62, "asymmetry": 0.2, "isotope": "105Pd", "quadrupole_coupling_size_MHz": 73.7, "highest_NQR_line_MHz": 21.9}, "Pd4": {"Vzz_1e21_V_per_m2": 5.11, "asymmetry": 0.24, "isotope": "105Pd", "quadrupole_coupling_size_MHz": 81.5, "highest_NQR_line_MHz": 24.2}, "Au1": {"Vzz_1e21_V_per_m2": 8.29, "asymmetry": 0.27, "Vzz_axis": "along its bonds to Pd and Sc", "isotope": "197Au", "quadrupole_coupling_size_MHz": 110, "highest_NQR_line_MHz": 55.5}, "Au2": {"Vzz_1e21_V_per_m2": -1.79, "asymmetry": 0.24, "Vzz_axis": "towards a neighbouring Pd", "isotope": "197Au", "quadrupole_coupling_size_MHz": 23.7, "highest_NQR_line_MHz": 11.9}}}, "structure": {"cell": {"a": 4.896, "b": 5.664, "c": 7.518, "alpha": 101.7, "beta": 109.12, "gamma": 90.35}, "sites": [["Sc", "1a", 0, 0, 0], ["Pd", "1c", 0, 0.5, 0], ["Pd", "2i", 0.0019, 0.6742, 0.674], ["Pd", "2i", 0.4963, 0.0799, 0.3277], ["Pd", "2i", 0.4986, 0.2487, 0.0003], ["Au", "2i", 0.001, 0.1702, 0.6671], ["Au", "2i", 0.4989, 0.5783, 0.3306]], "relaxed_in": "r²SCAN", "starting_structure": "a calculated one from the Alexandria database"}, "ground_state": {"method": "r²SCAN", "program": "our DFT code", "energy_above_hull_meV_per_atom": 13, "magnetic_order": "none"}, "notes_on_the_results": {"notes": ["At Au2, a coarser mesh of k-points changes the gradient by 14%.", "By Löwdin's projections in our DFT code, Au1's d orbitals hold 9.71 electrons, and dxy + dx²−y² − (dxz + dyz)/2 − dz² is +0.03, with z along the axis of Vzz; Au2's d orbitals hold 9.72 electrons, and dxy + dx²−y² − (dxz + dyz)/2 − dz² is 0.00, with z along the axis of Vzz. These counts move charge from anions to cations, so they compare only between sites with like neighbours, and to about 0.03 electron. A positive imbalance makes Vzz more positive, but uneven p orbitals, which aren't counted, often outweigh it.", "The gradient at Pd1, Pd2, Pd3 and Pd4 is what is left of large parts that cancel. In our repeats of gradients over 0.3 × 10²¹ V/m² that passed our other checks, our DFT code's and VASP's sizes differed by over a quarter at 3 of 36 sites of Pd.", "The gradient at Au1 and Au2 is less sure than the known error says. Those of linear gold(I) were 11 to 38% too small, and those of square-planar gold(III) up to 1.9 mm/s off, most of all where the measured one is near zero.", "At Sc, Pd1, Pd2, Pd3 and Pd4, a coarser mesh of k-points may change the gradient by up to a quarter, or by 0.04 × 10²¹ V/m² where it is small."]}, "run_times": {"this_property": ["Our DFT code, r²SCAN single point with electric field gradients (12 atoms, 1,056 k-points): 57 s on 16 vCPUs (Intel Xeon).", "Our DFT code, r²SCAN single point with electric field gradients on a coarser k-mesh as a check (12 atoms, 480 k-points): 24 s on 16 vCPUs (Intel Xeon).", "Our DFT code, r²SCAN single point (12 atoms, 480 k-points): 50 s on 16 vCPUs (AMD EPYC).", "Together these used 35 vCPU-minutes."]}}